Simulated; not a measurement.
{"formula": "Ag2BiSbSe4", "space_group": "Imma", "property": "point defect", "of": {"defect": "Bi on Sb's site"}, "method": {"name": "r²SCAN supercell at one k-point, searched from several starting structures in PBEsol, corrected for its size, and set against HSE06's band edges", "program": "VASP 6.6.1, with our DFT code for the band edges and the permittivity, and pydefect 0.10.1 for the correction"}, "notes": ["Charges from +2 to −2 were calculated, in a supercell of 64 atoms whose images lie 11.6 Å apart. There, at one mean-value k-point, away from Γ, VASP relaxed 15 defect structures with PBEsol, and then, with r²SCAN, the best at each charge that the defect held. A relaxation stops, often at its first step in the second functional, once it is predicted to gain under 4 meV more in the first or 8 meV in the second, and that gain is counted. One that runs out of steps may have up to 50 meV left. The size correction (after Kumagai and Oba) uses a static permittivity of 80 to over 200 by axis.", "An electron that might trap itself beside it wasn't sought. Only the nearest neighbours are listed, so longer bonds may be left out.", "The remaining notes are on the crystal's structure and ground state.", "r²SCAN puts Cu's and Ag's filled d levels too high, so such a compound's gap is typically 0.6 to 1.1 eV too narrow, and can close."], "caution": "Some of these results are doubtful; see the notes after them.", "structure": {"cell": {"a": 8.181, "b": 8.224, "c": 11.604}, "sites": [["Ag", "4a", 0, 0, 0], ["Ag", "4c", 0.25, 0.25, 0.25], ["Bi", "4b", 0, 0, 0.5], ["Sb", "4d", 0.25, 0.25, 0.75], ["Se", "8h", 0, 0.0015, 0.246], ["Se", "8i", 0.2419, 0.25, 0.0007]], "relaxed_in": "r²SCAN", "starting_structure": "a calculated one from the Alexandria database"}, "values": {"host_band_gap_eV": 0.66, "stable_charges": [0], "transition_levels": [], "formation_energy_with_fermi_level_at_valence_band_top_eV": {"0": -0.13}, "formation_energy_with_fermi_level_in_mid_gap_eV": -0.13, "growth_for_these_energies": {"favours_the_defect": "most", "chemical_potentials_from_elements_at_0_K_eV": {"Bi": -0.45, "Sb": -0.13}, "in_equilibrium_with": ["the phases into which the crystal would decompose, in its place", "solid AgBiSe₂ from the Materials Project", "solid AgSbSe₂ (structure by analogy)"]}}, "ground_state": {"method": "r²SCAN", "program": "our DFT code", "energy_above_hull_meV_per_atom": 18, "magnetic_order": "none"}, "notes_on_the_results": {"notes": ["Its formation energy is below zero at every Fermi level, so either the crystal takes up this defect in bulk, or a competing phase that would limit it isn't listed.", "Aligned by the mean electrostatic potential, HSE06's valence-band top lies 0.22 eV below r²SCAN's, and its conduction-band bottom 0.07 eV above r²SCAN's, whose gap is 0.37 eV with the supercell's settings. These values leave out spin–orbit coupling, which narrows the ground state's gap by 0.08 eV. Unless it is said below, a deep level stays put while those edges move, so its depth changes by that edge's shift.", "The defect is neutral at every Fermi level, with no level in the gap.", "At a charge of 0, it has 6 Se at 2.96 to 2.99 Å, where Sb had 6 Se at 2.91 Å.", "These energies put the crystal 18 meV per atom above its competing phases of other formulas, which is within the functional's error, so it is taken as level with them, which narrows the chemical potentials' range or fixes them."], "on_the_method": {"known_error": "This sort of defect wasn't checked systematically, but donors' levels deeper than 0.1 eV were 0.4 eV from measured ones on average, and anion vacancies' 0.6 eV; formation energies were 0.5 eV off for Schottky and Frenkel pairs, nearly all in halides, and a like calculation of neutral oxygen vacancies was 0.8 eV off."}}, "run_times": {"this_property": ["Our DFT code, HSE06 single point with band energies (16 atoms, 48 k-points, bands at 9 k-points): 6.2 min on 16 vCPUs (Intel Xeon).", "Our DFT code, HSE06 single point (16 atoms, 48 k-points): 3.6 min on 16 vCPUs (Intel Xeon).", "Our DFT code, r²SCAN single point with band energies (16 atoms, 48 k-points, bands at 4 k-points): 32 s on 4 vCPUs (Intel Xeon).", "Our DFT code, r²SCAN DFPT Γ-point phonons, permittivity and Born charges with their ground state (16 atoms, 72 k-points, 7×7×7 k-mesh for the density and further k-points of its own for the field's response): 9.0 min on 16 vCPUs (Intel Xeon).", "Our DFT code, r²SCAN DFPT Γ-point phonons with their ground state (16 atoms, 6×6×6 k-mesh): 6.0 min on 16 vCPUs (Intel Xeon).", "pydefect, finite-size charge corrections, 12 runs: 2 to 3 s each on 4 vCPUs (AMD EPYC), summing to 31 s.", "Its runs, timed or not, include those on the perfect crystal, and any on an element, but not those behind its hull of competing phases."]}}